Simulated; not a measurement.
{"formula": "V", "space_group": "Fddd", "property": "relaxed structure and formation energy", "method": {"name": "r²SCAN", "program": "dft", "known_error": "On elements in our tests, it missed measured volumes by 1.5% on average. Its competing phases and elements may have used any of our builds. Put on one zero, their energies agreed within 0.13 meV per atom in nine of ten, but about one magnetic run in fifty ended in another state."}, "notes": ["A learned potential took the relaxation's first steps, and DFT finished it. No distortion of lower symmetry was looked for, except any that an order of spins or orbitals brings, so the crystal may be unstable against one.", "The hull is built from a list of measured and predicted phases of these elements, in the same method. Most of those were relaxed by a learned potential and then loosely by DFT, which in a few left the potential's cell as it was.", "In our tests the cohesive energies of 22 transition metals missed by 0.4 eV per atom on average, and a compound carries its elements' errors in proportion.", "The states at the Fermi level are averaged over about 0.1 eV.", "The formation energy is relative to bcc V."], "values": {"formation_energy_eV_per_atom": 0.095, "energy_above_hull_meV_per_atom": 96, "cohesive_energy_eV_per_atom": 4.58, "band_gap_eV": 0.0, "states_at_fermi_level_per_eV_per_atom": 1.21, "unenhanced_sommerfeld_coefficient_mJ_per_K2_per_mol_of_atoms": 2.86, "density_g_per_cm3": 6.3, "volume_Å3_per_atom": 13.42, "magnetic_order": "none", "dimensions_of_bonding": 3, "is_polar": false, "nearest_neighbours_Å": {"V–V": 2.41}, "neighbours": {"V": "14 V (10 at 2.41 to 2.77 and 4 at 3.13 Å)"}}, "measured": ["Measured on V (Im-3m): Sommerfeld coefficient 9.82 mJ/(K²·mol of atoms).", "Measured on V (Im-3m): Sommerfeld coefficient 9.26 mJ/(K²·mol of atoms) (low-temperature calorimetry).", "Measured on V (Im-3m): band gap 0 eV (a metal, no gap).", "Measured on V (phase not stated): band gap 0 eV (metallic, no gap).", "Measured on V (Im-3m): cohesive energy 123 kcal/mol (298 K).", "Measured on V (Im-3m): cohesive energy 123 kcal/mol, or 5.33 eV per atom (298 K).", "Measured on V (Im-3m): cohesive energy 5.28 eV per atom (heat of sublimation).", "Measured on V (Im-3m): density 6100 kg/m³, or 6.1 g/cm³ (at STP).", "Measured on V (Im-3m): density 6.03 g/cm³ (293 K).", "Measured on V (bcc, Im-3m): density 6.12 g/cm³ (293 K).", "Measured on V (Im-3m): volume 13.83 Å³/atom (diffraction).", "Measured on V (Im-3m): volume 13.82 Å³/atom (diffraction).", "Measured on V (Im-3m): volume 13.86 Å³/atom (diffraction)."], "structure": {"origin_choice": 2, "cell": {"a": 2.414, "b": 4.984, "c": 8.924}, "sites": [["V", "8a", 0.125, 0.125, 0.125]], "relaxed_in": "r²SCAN", "before_relaxation": {"source": "a calculated one from the Alexandria database", "space_group": "Fddd", "origin_choice": 2, "cell": {"a": 2.457, "b": 4.973, "c": 8.928}, "sites": [["V", "8a", 0.125, 0.125, 0.125]]}}, "notes_on_the_results": {"notes": ["The crystal lies 96 meV per atom above another structure of this formula, a measured one (COD 4302557) in space group Im-3m. That structure has a formation energy of 0.000 eV per atom and 13.2 Å³ per atom, and is listed with 1 atom in its primitive cell. On its own mesh of k-points, that structure's gap is zero in r²SCAN.", "No lower state came from starting with parallel or opposed spins."]}, "run_times": {"relaxation_and_ground_state": ["The learned potential PET-OMat, first guess at the structure, which DFT may not use (2 atoms): 11 s on 4 vCPUs (AMD EPYC).", "r²SCAN single point, 5 runs: from 6 s (2 atoms, 324 k-points, spin-polarised) to 18 s (4 atoms, 1,280 k-points, spin-polarised, light settings) on 4 vCPUs, summing to 57 s.", "r²SCAN single point (4 atoms, 1,280 k-points, spin-polarised, light settings): 7 s on 16 vCPUs (AMD EPYC).", "r²SCAN relaxation (2 atoms, 3,993 k-points, 8 steps): 22 s on 4 vCPUs (Intel Xeon).", "r²SCAN relaxation (2 atoms, 8,748 k-points, 6 steps): 11 s on 16 vCPUs (AMD EPYC).", "r²SCAN single point with band energies (2 atoms, 1,920 k-points, bands at 1,348 k-points): 11 s on 4 vCPUs (AMD EPYC).", "Together these used 12 vCPU-minutes."]}}